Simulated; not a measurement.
{"step": "SiN* → N* + Si*", "face": "IrAl(110)", "about": "Part of a survey of atoms and small clusters of C, B, Si and P, some with N or O, which a precursor or co-reactant might leave in the thermal atomic layer deposition of IrAl on itself. The slab was cut from the crystal at rev-vdW-DF2's lattice (a = 3.006 Å), and is 6.5 Å thick, with its lowest 50% of atoms held and Al and Ir outermost. In rev-vdW-DF2 it had the lowest surface energy, by only 1 to 3%, of 8 endings of 5 low-index faces that aren't polar, each in its smallest cell, at chemical potentials midway between those of the film's equilibria with its two neighbouring solids. In rev-vdW-DF2's tests of this slab with Cl, CO and an adatom, a finer k-mesh than the energies' moved an energy of adsorption by up to 0.04 eV (2.2%), a wider cell (where the site was the same) by 0.02 eV (1.0%), and more held layers by 0.08 eV (4.1%), where the percentages are of those energies' mean size.", "method": "Plane-wave PAW DFT in our DFT code. rev-vdW-DF2 made the structures and vibrations, from starts that learned potentials proposed, and r²SCAN+rVV10, optB88-vdW and RPBE are single points on those structures. optB88-vdW is close kin to rev-vdW-DF2, so their agreement shows little, and RPBE has no dispersion, so it binds large fragments too weakly. A star marks what is adsorbed. Each fragment is alone in its cell on a clean face, where a film that grows is crowded and rough. Energies are electronic, with no zero-point energy unless they say so. The slab is Al32Ir32, with its lowest 32 atoms held, in a cell of 1.02 nm² by 22.5 Å, with a dipole correction. Its k-mesh is 2×2 shifted for structures and 3×3 for energies, which are extrapolated from a Gaussian smearing of 0.2 eV. Each energy had a search for lower electronic states. rev-vdW-DF2's also tested for a magnet, and the other methods have spin only where it found one. Wavenumbers are with the slab held still, so by the reduced mass the stretch of a bond to one of its atoms is too low, by up to about half where that atom is much the lighter. Reactants and products are each at their lowest found, and apart, from runs that aren't among those timed here. Atoms count as bonded within 1.22 times the sum of their covalent radii plus 0.1 Å, and hollows of different stacking aren't told apart.", "search": "The learned potential PET-MAD began 18 scans and 40 guesses with the bonds half made, and refined the lowest, which it also tried at 24 other places. Another learned potential climbed from 32 copies of the lowest tops. DFT tried 2 of the lowest paths, and a lower one may exist. Moves between sites and conformers are taken to be faster than the step. One calculator jumped between all these structures, which is the likely cause of any warning on its trajectory's energy.", "known_errors": ["Against 15 barriers of small molecules on Ru, Rh, Ir and NiAl, derived from measurements (three are those of functionals that match molecular beams, one of them RPBE), the mean absolute error was 0.41 eV (46% of the mean size) in rev-vdW-DF2, 0.50 (55%) in r²SCAN+rVV10, 0.35 (39%) in optB88-vdW and 0.16 (18%) in RPBE. On average rev-vdW-DF2 put the 7 from the gas 0.56 eV (77%) too low, the 5 splittings on the surface 0.29 eV (31%) too low and the 3 recombinations 0.28 eV (22%) too high. In rev-vdW-DF2, 29 differences between them of over 0.2 eV (0.87 on average) were 58% off, and 86% had the right sign. So rev-vdW-DF2 missed our pass mark (0.2 eV and 25%, with differences under 50% off and 85% right in sign). RPBE met it. Trends between faces are barely tested. No measured case had a halogen, a precursor or a large ligand, or was on Mo or a silicide.", "No measured case had B, Si, P, a bare cluster or a C–C scission, and the error in an energy of formation grows with each atom.", "A random 162 steps were searched again on PET-MAD alone, about three times as hard and from another seed. In rev-vdW-DF2 its top was over 0.1 eV lower (about 14% of a typical barrier) in 24, and that much higher in 11. Only 10 of the lower ones were converged saddles that lead to the products, and those were at most 0.5 eV lower.", "As a test of the program alone, VASP made r²SCAN+rVV10 single points on the same structures for 1099 steps of smaller fragments without spin. Its barriers differed from our DFT code's by a mean 0.004 eV (0.6% of their mean size), and by at most 0.03."], "outcome": "The top is a saddle that was converged on DFT's forces, with a negative curvature along its mode. DFT relaxations from its two sides gave the structures before and after it. Those could stop at 0.05 eV/Å, so either may be a shelf and no true minimum.", "top_above_the_reactants_eV": {"rev-vdW-DF2": 0.72, "r²SCAN+rVV10": 0.71, "optB88-vdW": 0.71, "RPBE": 0.75, "range": "0.04 eV, 6% of their mean size (0.01 eV without RPBE)"}, "reaction_energy_eV": {"rev-vdW-DF2": 0.22, "r²SCAN+rVV10": 0.09, "optB88-vdW": 0.23, "RPBE": 0.28, "range": "0.19 eV, 93% of their mean size (0.14 eV without RPBE)", "signs": "agree"}, "rates": {"about": "By transition-state theory, at kT/h over the highest in free energy of the top and the two sides, with no tunnelling, diffusion or count of equivalent paths. Where two fragments meet, a constant is per site, and is to be multiplied by both coverages. The adsorbate's atoms vibrate harmonically on a rigid slab, with imaginary modes and those under 50 cm⁻¹ raised to that, which understates the entropy of what is loosely bound.", "°C": [200, 300, 400], "forward": {"rev-vdW-DF2_zero_point_change_to_the_top_eV": -0.03, "rev-vdW-DF2_prefactor_over_the_top_at_300_°C_per_s": "8.5e+12", "log10_rate_constant_per_s": {"rev-vdW-DF2": [5.6, 6.9, 7.8], "r²SCAN+rVV10": [5.7, 7.0, 7.9], "optB88-vdW": [5.6, 6.9, 7.8], "RPBE": [5.2, 6.6, 7.6], "range": [0.5, 0.4, 0.3], "range_without_RPBE": [0.1, 0.1, 0.1]}}, "backward": {"rev-vdW-DF2_zero_point_change_to_the_top_eV": -0.02, "rev-vdW-DF2_prefactor_over_the_top_at_300_°C_per_s": "5.6e+12", "log10_rate_constant_per_s": {"rev-vdW-DF2": [7.6, 8.5, 9.2], "r²SCAN+rVV10": [6.4, 7.5, 8.3], "optB88-vdW": [7.8, 8.7, 9.3], "RPBE": [8.0, 8.8, 9.4], "range": [1.6, 1.3, 1.1], "range_without_RPBE": [1.4, 1.2, 1.0]}}}, "in_rev-vdW-DF2": {"apart": {"SiN*": "N to 2 Al and 1 Ir; Si to 1 Al and 2 Ir", "N*": "N to 2 Al and 2 Ir", "Si*": "Si to 2 Al and 2 Ir"}, "along_the_path": {"before": {"eV_against_the_top_on_the_structures_mesh": -0.82, "parting_N1–Si2_Å": 1.77, "bonded": "N to 2 Al and 1 Ir; Si to 1 Al and 2 Ir"}, "top": {"eV_against_the_top_on_the_structures_mesh": 0.0, "parting_N1–Si2_Å": 2.69, "bonded": "N to 2 Al and 2 Ir; Si to 2 Al and 2 Ir"}, "after": {"eV_against_the_top_on_the_structures_mesh": -0.01, "parting_N1–Si2_Å": 3.0, "bonded": "N to 2 Al and 2 Ir; Si to 2 Al and 2 Ir"}}, "at_the_top": {"bonds_to_the_slab_Å": {"N1–Al(s)": [1.86, 1.86], "N1–Ir(s)": [2.34, 2.38], "Si2–Ir(s)": [2.34, 2.43], "Si2–Al(s)": [2.81, 2.84]}, "bader_charge_e": -0.94, "bader_charges_e": {"N1": -1.65, "Si2": 0.71}, "work_function_eV": {"clean": 5.22, "with_it": 5.13}, "d_band_centre_of_the_bonded_atoms_when_clean_eV": -1.69, "largest_move_of_a_slab_atom_Å": 0.3, "wavenumbers_cm-1": "49i 173 195 320 325 656", "structure_Å": "N1 0.00 0.00 0.82; Si2 2.54 -0.03 1.69; Al(s) 0.85 1.45 0.02; Al(s) -1.03 -1.43 0.21; Ir(s) -1.76 1.17 -0.27; Ir(s) 1.67 -1.26 -0.22; Al(s) 4.35 -1.32 -0.08; Ir(s) 3.41 1.17 -0.12"}}, "run_times": ["a search for a fragment's poses with the learned potential PET-MAD (66 atoms): 97 s on 16 vCPUs (Intel Xeon).", "a search for a step's saddles with the learned potential PET-MAD (66 atoms): 431 s on 16 vCPUs (AMD EPYC).", "rev-vdW-DF2 search for a saddle and its ends in our DFT code, with the learned potential PET-MAD choosing the steps (66 atoms): 831 s on 16 vCPUs (AMD EPYC).", "rev-vdW-DF2 relaxation of a slab in our DFT code (64 atoms): 18 s on 16 vCPUs (AMD EPYC).", "rev-vdW-DF2 single point on a slab in our DFT code, with a search for lower electronic states, 3 runs (64 to 66 atoms): 18 to 173 s each on 16 vCPUs (AMD EPYC).", "r²SCAN+rVV10 single point on a slab in our DFT code, with a search for lower electronic states, 2 runs (64 to 66 atoms): 67 to 119 s each on 16 vCPUs (AMD EPYC).", "optB88-vdW single point on a slab in our DFT code, with a search for lower electronic states, 2 runs (64 to 66 atoms): 24 to 25 s each on 16 vCPUs (AMD EPYC).", "RPBE single point on a slab in our DFT code, with a search for lower electronic states, 2 runs (64 to 66 atoms): 18 to 28 s each on 16 vCPUs (AMD EPYC, Intel Xeon).", "searches for saddles and their ends with a learned potential, and not DFT (66 atoms): 14 s on one shared H100.", "rev-vdW-DF2 force constants of an adsorbate by finite differences in our DFT code (66 atoms): 209 s on 16 vCPUs (Intel Xeon)."]}